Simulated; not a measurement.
{"formula": "CuWO4", "space_group": "P-1", "property": "the elastic constants, and the bulk, shear and Young's moduli", "method": {"name": "small strains, starting from the crystal as relaxed in r²SCAN", "program": "VASP 6.6.1", "run_in": "r²SCAN", "as_run": ["VASP strained the relaxed crystal, in r²SCAN."], "by_quantity": ["bulk modulus: r²SCAN, Hill's mean"], "in_general": "The cell is strained slightly along each independent direction, its atoms are relaxed, and the elastic constants are read from the stresses, in the ground state's own method and magnetic order. The moduli are Hill's means for a dense polycrystal at 0 K. They say how a perfect crystal gives at first, and nothing of when it yields or breaks. Our DFT code, VASP or ABINIT gives the forces and stresses, and our own scripts fit the constants to them. Outside our DFT code they also relax the atoms, and they correct VASP's stress for its cutoff."}, "notes": ["VASP strained the relaxed crystal, in r²SCAN."], "caution": "Some of these results are doubtful; see the notes after them.", "values": {"bulk_modulus_in_GPa": 118, "shear_modulus_in_GPa": 58, "Young's_modulus_in_GPa": 148}, "structure": {"cell": {"a": 4.717, "b": 4.876, "c": 5.872, "alpha": 87.82, "beta": 82.16, "gamma": 86.95}, "sites": [["Cu", "2i", 0.0058, 0.2486, 0.3435], ["W", "2i", 0.4794, 0.2547, 0.8279], ["O", "2i", 0.2331, 0.9042, 0.3805], ["O", "2i", 0.2499, 0.4296, 0.6486], ["O", "2i", 0.2835, 0.9479, 0.9107], ["O", "2i", 0.2857, 0.4294, 0.1203]], "relaxed_in": "r²SCAN", "starting_structure": "a measured one from the Crystallography Open Database"}, "notes_on_the_results": {"notes": ["Elastic constants in GPa (atoms relaxed under strains of about 1%, x along a and y in the plane of a and b): C₁₁ = 193, C₁₂ = 111, C₁₃ = 106, C₂₂ = 297, C₂₃ = 113, C₃₃ = 196, C₄₄ = 77.6, C₅₅ = 55.8, C₆₆ = 76.6, C₁₄ = −6.8, C₁₅ = −54.6, C₁₆ = −38.3, C₂₄ = −22.3, C₂₅ = −23.0, C₂₆ = −57.7, C₃₄ = −29.0, C₃₅ = −47.9, C₃₆ = −13.5, C₄₅ = 6.0, C₄₆ = 0.7, C₅₆ = −2.7.", "A polycrystal, by Hill's mean: bulk modulus 118 GPa, shear modulus 57.5 GPa, Young's modulus 148 GPa, Poisson's ratio 0.29. The crystal is so anisotropic that the mean is only a rough guide, since Reuss's and Voigt's bounds put the bulk modulus between 86.6 and 150 GPa."]}, "run_times": {"this_calculation": ["The learned potential PET-OMat, finite-difference Hessian to precondition DFT's relaxation, 13 runs (24 atoms): 10 to 14 s each on 4 vCPUs (Intel Xeon), summing to 2.6 min.", "VASP, r²SCAN relaxation in a fixed cell for the elastic constants, 13 runs (24 atoms, 72 k-points, spin-polarised): from 19 min (4 steps) to 41 min (5 steps) on 32 vCPUs, summing to 5.9 h.", "Together these used 188 vCPU-hours."]}}